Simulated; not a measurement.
{"subject": "A step of wet etching: the In–N bond of In(OH)₂(H₂O)–NH₂, attacked in water by HF, with 3 further water molecules", "context": "The cluster is a free molecule that stands for one site of InN, with no lattice to hold it. A metal starts with at most four neighbours here, fewer than it has in many solids, and so may react far more easily than its film. Its levels include its uptake of water, which is taken to be fast, so they aren't like for like with a nonmetal's. It can take up only the case's own few waters, which it shares with any second metal, so it may still have too few. The etchant is met in dilute HF. Clusters and etchants are crossed systematically, so this needn't be a workable etch, and one step's rate isn't a film's etch rate.", "cluster_smiles": "[OH][In:1]([OH])(<-[OH2])[NH2:2]", "etchant_smiles": "[FH:3]", "numbered_atoms": "1 is the centre, 2 leaves it, and 3 or an atom like it attacks. Protons on N, O, S and halogens are free to move, so the names are of the starting forms.", "total_charge": 0, "method": {"search": "A learned potential (OrbMol-v2), with a correction for the solvent that we fitted to DFT, searched at random for the complexes, intermediates and saddles, with protons passing directly or by way of the other molecules. It kept only paths on which the named etchant breaks the named bond, though a water may bind the centre too, and which leave the cluster's other bonds whole. So an attack by another of the molecules, on another bond or on a capping group may be faster. Most of that search ran on a quicker network that we taught to copy the potential, which then refined the lowest. A second search tried more of the waters on each metal, and other ways of sharing them and their protons, at the minima and saddles of the likelier paths, and a third did so again at those that then seemed to decide the barrier. DFT converged those that seemed clearly lower, and ωB97M-V chose among them. B3LYP-D4 binds each of a metal's ligands about 10 kJ/mol more weakly than ωB97M-V. That, and its liking for H₃O⁺, were then allowed for in choosing those forms, the paths and the side wells. All structures are closed shells, so no path by way of radicals, or of the solid's own electrons and holes, was searched.", "structures_and_vibrations": "B3LYP-D4 in PySCF, in a C-PCM continuum of water with SMD's radii (but at least 2 Å for metals), then converged the lowest candidates, followed each saddle downhill to both its ends by relaxations in short steps, and gave the vibrations, by differences of its forces. Its basis is def2-SVP on H to F, and def2-TZVP on heavier atoms without the main groups' f functions, with diffuse functions on N, chalcogens and halogens. Every structure, vibration and energy here is from DFT or beyond. ", "energies": "Final energies are single points by PySCF, in the def2-TZVPD basis with density fitting, in SMD's continuum of water at 25 °C, with SMD18's radii for Br and I and at least 2 Å for each metal. Elements past Kr have def2's scalar-relativistic core potentials, and there is no other relativity, no spin–orbit coupling and no counterpoise correction. The second continuum is C-PCM, with 1.2 times the van der Waals radii (1.32 Å for H, and at least 2.4 Å for metals) and no surface tensions. The values in a vacuum are on the same structures. There most ions with two or more negative charges don't bind their last electrons, which only the basis holds in. CCSD(T) is a composite estimate of its basis limit in a vacuum, with ωB97M-V's solvation energy added: Hartree–Fock in quadruple zeta, MP2's correlation extrapolated from triple and quadruple zeta (both by PySCF), and Psi4's DLPNO-CCSD(T) less its local MP2 in triple zeta, with its normal cut-offs, but for a tight one on pairs and looser ones on triples. The bases are jun-cc-pV(n+d)Z for H, B to F and Al to Cl, cc-pwCVnZ for the d block, and aug-cc-pwCVnZ less its highest diffuse shell for the heavier p block, with core potentials from Cu on. The d block's outer cores and the heavier p block's d shells are correlated, and other cores are frozen. On 14 small reactions of ours, the local approximation was 0.014 eV (0.6% of their mean size) from canonical CCSD(T) on average, and at most 0.04 eV (3%), and bound every complex a little too weakly.", "charges_and_bond_orders": "Charges, Wiberg's bond orders (both in intrinsic atomic orbitals) and frontier levels are ωB97M-V's in SMD. Atoms are numbered by their lines in that point's own structure, and angles are in degrees.", "free_energies": "A free energy adds to each method's energy the zero-point and thermal terms of a rigid rotor and harmonic oscillator, with Grimme's free-rotor entropy for soft modes, at 1 mol/L. Each state is the lowest arrangement that was found for it, with no symmetry number or entropy of conformers, so values are for one bond. Changes of conformer and of hydrogen bonds, the moves of protons away from an intermediate's centre or within the reactants' and products' complexes, and a metal's uptake of water are all taken to be fast.", "barriers_and_rates": "The barrier is the largest rise in free energy along the path, from the separate reactants, their complex, or any intermediate that is reached before that rise's top. B3LYP-D4, with estimated thermal terms, judges which minima off the path are so reached. But where such a minimum seemed deep enough to raise the barrier, and its way in lay within about 30 kJ/mol of that top, ωB97M-V at 25 °C settles it for all methods. Every method's barrier is along the path that is lowest by ωB97M-V, which needn't be its own lowest. Rates are Eyring's, with no tunnelling or recrossing. The continuum is that of pure water at 25 °C at every temperature, which is a rough stand-in for a hot or concentrated bath, and its own entropy is counted in the energy. Bringing molecules together costs a gas's entropy here, so a barrier from the separate reactants probably grows too fast with temperature, by roughly 15 kJ/mol in 100 K, and these rates give no reliable activation energy."}, "known_errors": "These calculations missed their check against measurements, in every method. On 31 measured rates of molecules in water, ωB97M-V's barriers are 13 kJ/mol (17%) off on average, which is over a hundredfold in rate. It orders 49 of 53 clearly different pairs of molecules' rates rightly, but its differences are about as far off as the measured ones are large. Against 19 etch rates of Si, Ge and their compounds, each taken as one site's barrier, it's 27 kJ/mol (30%) off, and orders only 16 of 21 clear pairs rightly, so it doesn't predict selectivities. Its 22 activation energies are 30 kJ/mol (51%) too low on average. No molecule tested an oxidation, fluoride's attack on Si, or any bond of Si or Ge but Si–O, and nothing tested HfO₂, ZrO₂, a low-k film or any III–V compound but AlN. For metals, ωB97M-V's barriers are 15 kJ/mol (29%) too low on average for eight exchanges on dissolved Al and Ga. Against nine etch rates of metals' oxides they are 44 (54%) too low, and order only 8 of 14 clear pairs rightly. In our own tests, three new searches in place of the one, with an earlier and less thorough way of following them up, moved 102 barriers by 4 kJ/mol (6%) on average, 13 of them by over 10, and by at most 26. Converging and vibrating the structures again in a triple-zeta basis on every atom moved 21 smaller cases' barriers by 1.2 kJ/mol (1.4%) on average, and by at most 4. The forces leave out the grid's response. Adding it, on a finer grid, moved 34 structures' free energies by 0.3 kJ/mol on average (0.4% of a typical barrier), and by at most 3.", "separate_reactants": {"about": "The zero of every level is the cluster alone at 1 mol/L, and the etchant together with its waters at 1 mol/L, each in the continuum. The cluster's form has NH₃(In) and OH(In) in place of the named form's NH₂(In) and OH₂(In), since none was found that is clearly lower by ωB97M-V. Its metal has taken up no more water there, so the other levels include any that it then binds.", "cluster": {"centre": "In2", "centre's_charge": 1.64, "centre's_neighbours": [{"atoms": "In2–N1", "group": "NH₃, which leaves", "length_ang": 2.239, "bond_order": 0.36, "charge": -0.82, "hydrogen_bonds_accepted": 0}, {"atoms": "In2–O3", "group": "OH", "length_ang": 2.061, "bond_order": 0.58, "charge": -1.01, "hydrogen_bonds_accepted": 0, "angle_from_the_leaving_atom": 106}, {"atoms": "In2–O4", "group": "OH", "length_ang": 2.062, "bond_order": 0.59, "charge": -1.01, "hydrogen_bonds_accepted": 0, "angle_from_the_leaving_atom": 98}, {"atoms": "In2–O5", "group": "OH", "length_ang": 2.063, "bond_order": 0.58, "charge": -1.01, "hydrogen_bonds_accepted": 0, "angle_from_the_leaving_atom": 107}], "highest_filled_eV": -10.508, "lowest_empty_eV": 0.161}, "etchant_with_its_waters": {"molecules": "HF + 3 H₂O", "highest_filled_eV": -11.694}}, "mechanism": "binding first: the metal takes a new group, beside its waters or in place of one, and the bond breaks afterwards", "lowest_path_found": [{"point": "the reactants' complex", "molecules": "InH₁₁NO₅⁺ + F⁻ + H₂O", "free_energy_at_25_C_kJ_per_mol": {"ωB97M-V": -32.6, "PBE0-D3(BJ)": -22.3, "r²SCAN-D4": -39.8, "LC-ωPBE-D3(BJ)": -26.0, "ωB97M-V in C-PCM": -37.1}, "energy_without_thermal_terms_by_ωB97M-V_kJ_per_mol": -99.2, "centre": "In2", "centre's_charge": 1.58, "centre's_neighbours": [{"atoms": "In2–N5", "group": "NH₃, which leaves", "length_ang": 2.271, "bond_order": 0.33, "charge": -0.81, "hydrogen_bonds_accepted": 0}, {"atoms": "In2–O1", "group": "OH", "length_ang": 2.094, "bond_order": 0.54, "charge": -1.03, "hydrogen_bonds_accepted": 0, "angle_from_the_leaving_atom": 94}, {"atoms": "In2–O3", "group": "OH", "length_ang": 2.096, "bond_order": 0.53, "charge": -1.03, "hydrogen_bonds_accepted": 0, "angle_from_the_leaving_atom": 100}, {"atoms": "In2–O4", "group": "OH₂", "length_ang": 2.309, "bond_order": 0.26, "charge": -0.76, "hydrogen_bonds_accepted": 0, "angle_from_the_leaving_atom": 83}, {"atoms": "In2–O7", "group": "OH₂", "length_ang": 2.294, "bond_order": 0.27, "charge": -0.74, "hydrogen_bonds_accepted": 0, "angle_from_the_leaving_atom": 165}, {"atoms": "In2–O9", "group": "OH₂", "length_ang": 2.319, "bond_order": 0.26, "charge": -0.75, "hydrogen_bonds_accepted": 0, "angle_from_the_leaving_atom": 85}], "imaginary_modes_counted_as_real_per_cm": ["10i"]}, {"point": "saddle 1", "what": "Between the two ends of its descents, In2–F6 forms.", "unstable_mode_per_cm": "80i", "that_mode_mostly_changes": ["In2–F6"], "free_energy_at_25_C_kJ_per_mol": {"ωB97M-V": -9.7, "PBE0-D3(BJ)": -3.1, "r²SCAN-D4": -16.5, "LC-ωPBE-D3(BJ)": -4.2, "ωB97M-V in C-PCM": -12.1}, "energy_without_thermal_terms_by_ωB97M-V_kJ_per_mol": -80.3, "centre": "In2", "centre's_charge": 1.59, "centre's_neighbours": [{"atoms": "In2–N5", "group": "NH₃, which leaves", "length_ang": 2.213, "bond_order": 0.38, "charge": -0.81, "hydrogen_bonds_accepted": 0}, {"atoms": "In2–O1", "group": "OH₂", "length_ang": 2.303, "bond_order": 0.26, "charge": -0.75, "hydrogen_bonds_accepted": 0, "angle_from_the_leaving_atom": 84}, {"atoms": "In2–O3", "group": "OH", "length_ang": 2.059, "bond_order": 0.59, "charge": -1.01, "hydrogen_bonds_accepted": 0, "angle_from_the_leaving_atom": 134}, {"atoms": "In2–O4", "group": "OH", "length_ang": 2.064, "bond_order": 0.58, "charge": -1.01, "hydrogen_bonds_accepted": 0, "angle_from_the_leaving_atom": 110}, {"atoms": "In2–F6", "group": "F", "length_ang": 2.873, "bond_order": 0.09, "charge": -0.7, "hydrogen_bonds_accepted": 3, "angle_from_the_leaving_atom": 67}, {"atoms": "In2–O7", "group": "OH₂", "length_ang": 2.316, "bond_order": 0.26, "charge": -0.75, "hydrogen_bonds_accepted": 0, "angle_from_the_leaving_atom": 84}]}, {"point": "intermediate 1", "what": "an intermediate with the bond whole, and a new group other than water on the metal", "molecules": "InH₉NO₄F + 2 H₂O", "free_energy_at_25_C_kJ_per_mol": {"ωB97M-V": -41.5, "PBE0-D3(BJ)": -30.9, "r²SCAN-D4": -49.5, "LC-ωPBE-D3(BJ)": -34.3, "ωB97M-V in C-PCM": -58.1}, "energy_without_thermal_terms_by_ωB97M-V_kJ_per_mol": -107.8, "centre": "In2", "centre's_charge": 1.59, "centre's_neighbours": [{"atoms": "In2–N5", "group": "NH₃, which leaves", "length_ang": 2.281, "bond_order": 0.33, "charge": -0.81, "hydrogen_bonds_accepted": 0}, {"atoms": "In2–O1", "group": "OH", "length_ang": 2.118, "bond_order": 0.48, "charge": -0.95, "hydrogen_bonds_accepted": 1, "angle_from_the_leaving_atom": 91}, {"atoms": "In2–O3", "group": "OH", "length_ang": 2.117, "bond_order": 0.47, "charge": -0.96, "hydrogen_bonds_accepted": 1, "angle_from_the_leaving_atom": 94}, {"atoms": "In2–O4", "group": "OH₂", "length_ang": 2.341, "bond_order": 0.24, "charge": -0.75, "hydrogen_bonds_accepted": 0, "angle_from_the_leaving_atom": 86}, {"atoms": "In2–F6", "group": "F", "length_ang": 2.095, "bond_order": 0.41, "charge": -0.74, "hydrogen_bonds_accepted": 0, "angle_from_the_leaving_atom": 97}, {"atoms": "In2–O7", "group": "OH₂", "length_ang": 2.343, "bond_order": 0.24, "charge": -0.74, "hydrogen_bonds_accepted": 0, "angle_from_the_leaving_atom": 171}], "imaginary_modes_counted_as_real_per_cm": ["44i"]}, {"point": "saddle 2", "what": "Between the two ends of its descents, In2–N5 breaks.", "unstable_mode_per_cm": "113i", "that_mode_mostly_changes": ["In2–N5"], "free_energy_at_25_C_kJ_per_mol": {"ωB97M-V": 8.2, "PBE0-D3(BJ)": 16.5, "r²SCAN-D4": 2.4, "LC-ωPBE-D3(BJ)": 16.5, "ωB97M-V in C-PCM": -7.6}, "energy_without_thermal_terms_by_ωB97M-V_kJ_per_mol": -57.9, "centre": "In2", "centre's_charge": 1.61, "centre's_neighbours": [{"atoms": "In2–N5", "group": "NH₃, which leaves", "length_ang": 3.162, "bond_order": 0.08, "charge": -0.84, "hydrogen_bonds_accepted": 1}, {"atoms": "In2–O1", "group": "OH", "length_ang": 2.068, "bond_order": 0.54, "charge": -0.94, "hydrogen_bonds_accepted": 1, "angle_from_the_leaving_atom": 78}, {"atoms": "In2–O3", "group": "OH₂", "length_ang": 2.312, "bond_order": 0.26, "charge": -0.74, "hydrogen_bonds_accepted": 0, "angle_from_the_leaving_atom": 98}, {"atoms": "In2–O4", "group": "OH₂", "length_ang": 2.299, "bond_order": 0.27, "charge": -0.74, "hydrogen_bonds_accepted": 0, "angle_from_the_leaving_atom": 81}, {"atoms": "In2–F6", "group": "F", "length_ang": 2.051, "bond_order": 0.45, "charge": -0.72, "hydrogen_bonds_accepted": 0, "angle_from_the_leaving_atom": 168}, {"atoms": "In2–O7", "group": "OH", "length_ang": 2.066, "bond_order": 0.54, "charge": -0.96, "hydrogen_bonds_accepted": 1, "angle_from_the_leaving_atom": 64}]}, {"point": "the products' complex", "molecules": "InH₈O₅F + NH₃ + H₂O", "free_energy_at_25_C_kJ_per_mol": {"ωB97M-V": -15.1, "PBE0-D3(BJ)": -3.6, "r²SCAN-D4": -23.8, "LC-ωPBE-D3(BJ)": -6.7, "ωB97M-V in C-PCM": -29.1}, "energy_without_thermal_terms_by_ωB97M-V_kJ_per_mol": -74.3, "centre": "In2", "centre's_charge": 1.59, "centre's_neighbours": [{"atoms": "In2–N5", "group": "NH₃, which leaves", "length_ang": 4.046, "bond_order": 0, "charge": -0.8, "hydrogen_bonds_accepted": 1}, {"atoms": "In2–O1", "group": "OH", "length_ang": 2.083, "bond_order": 0.54, "charge": -1.02, "hydrogen_bonds_accepted": 0}, {"atoms": "In2–O3", "group": "OH₂", "length_ang": 2.256, "bond_order": 0.29, "charge": -0.77, "hydrogen_bonds_accepted": 0}, {"atoms": "In2–O4", "group": "OH", "length_ang": 2.103, "bond_order": 0.48, "charge": -0.95, "hydrogen_bonds_accepted": 1}, {"atoms": "In2–F6", "group": "F", "length_ang": 2.096, "bond_order": 0.41, "charge": -0.74, "hydrogen_bonds_accepted": 0}, {"atoms": "In2–O7", "group": "OH₂", "length_ang": 2.341, "bond_order": 0.24, "charge": -0.75, "hydrogen_bonds_accepted": 0}, {"atoms": "In2–O8", "group": "OH₂", "length_ang": 2.347, "bond_order": 0.23, "charge": -0.72, "hydrogen_bonds_accepted": 0}]}], "barrier": {"at_25_C_kJ_per_mol": {"ωB97M-V": 49.7, "PBE0-D3(BJ)": 47.4, "r²SCAN-D4": 51.9, "LC-ωPBE-D3(BJ)": 50.8, "ωB97M-V in C-PCM": 50.5}, "range_over_the_methods_kJ_per_mol": 4.5, "that_range_as_percent_of_ωB97M-V's_barrier": 9, "by_ωB97M-V_it_runs": "from intermediate 1 to saddle 2", "its_parts_by_ωB97M-V_kJ_per_mol": {"energy_in_a_vacuum": 37.2, "the_continuum": 12.7, "zero_point_energy": -2.0, "thermal_enthalpy": -0.5, "minus_T_times_entropy": 2.4}, "the_same_rise_by_the_structures'_B3LYP-D4_kJ_per_mol": 51.2}, "rates": [{"celsius": 25, "barrier_by_ωB97M-V_kJ_per_mol": 49.7, "log10_of_the_rate_per_second_with_1_mol_per_L_of_etchant": {"ωB97M-V": 4.1, "PBE0-D3(BJ)": 4.5, "r²SCAN-D4": 3.7, "LC-ωPBE-D3(BJ)": 3.9, "ωB97M-V in C-PCM": 3.9}}, {"celsius": 80, "barrier_by_ωB97M-V_kJ_per_mol": 50.3, "log10_of_the_rate_per_second_with_1_mol_per_L_of_etchant": {"ωB97M-V": 5.4, "PBE0-D3(BJ)": 5.8, "r²SCAN-D4": 5.1, "LC-ωPBE-D3(BJ)": 5.3, "ωB97M-V in C-PCM": 5.3}}], "net_reaction": {"about": "That bond's reaction with the neutral reagent, between separate molecules in the continuum with no explicit water, each at 1 mol/L but for water, which is pure. The form of [NH2][In]([OH])([OH])<-[OH2] that is used has NH₃(In) and OH(In) in place of the named form's NH₂(In) and OH₂(In), since none was found that is clearly lower by ωB97M-V. Against eight measured equilibria, ωB97M-V's net reactions are 28 kJ/mol (109%) too favourable for the four in which HF replaces a borate's OH, and 6 (47%) off on average for the rest. Against the NBS tables (Wagman et al., J. Phys. Chem. Ref. Data 11, Suppl. 2, 1982), ωB97M-V in SMD hydrates a lone HF 14 kJ/mol (43%) too weakly, and a water 4 kJ/mol (16%) too strongly, which by itself makes the side with HF too high.", "smiles": "F + [NH2][In]([OH])([OH])<-[OH2] >> N + [OH][In]([OH])(<-[OH2])[F]", "free_energy_at_25_C_kJ_per_mol": {"ωB97M-V": -7.9, "PBE0-D3(BJ)": -3.6, "r²SCAN-D4": -9.3, "LC-ωPBE-D3(BJ)": -5.2, "CCSD(T)": -4.7, "ωB97M-V in C-PCM": -4.4}, "energy_without_thermal_terms_by_ωB97M-V_kJ_per_mol": -5.1}, "starts_in_the_search": 10150, "series": ["In(OH)₂(H₂O) bound to an element of group V, in which what changes is the group that leaves", "M(OH)₂(H₂O)–NH₂, in which what changes is the element M", "In(OH)₂(H₂O)–NH₂ with each etchant"], "structures_ang": {"the separate cluster": ["N 0.148 1.613 0.487", "In 0.046 -0.521 -0.181", "O 1.278 -0.662 -1.828", "O 0.830 -1.400 1.512", "O -1.914 -0.905 -0.695", "H 1.111 1.894 0.700", "H -0.203 2.255 -0.230", "H 0.738 -0.627 -2.633", "H 0.808 -2.365 1.423", "H -0.407 1.770 1.335", "H -2.436 -1.052 0.109"], "the reactants' complex": ["O 1.630 -2.221 -0.896", "In 0.035 -1.103 -0.126", "O -1.604 -2.230 -0.786", "O 1.555 0.463 0.629", "N 0.266 -1.949 1.969", "F 0.050 2.433 1.205", "O -0.061 0.278 -1.955", "O -0.189 2.860 -1.341", "O -1.429 0.389 0.879", "H 1.565 -2.257 -1.861", "H -2.429 -1.776 -0.561", "H 2.193 0.701 -0.062", "H 1.077 1.314 0.880", "H -0.020 -1.277 2.686", "H -0.302 -2.791 2.100", "H 1.237 -2.208 2.166", "H -0.108 1.262 -1.754", "H -0.840 0.079 -2.498", "H 0.572 3.363 -1.668", "H -0.072 2.807 -0.351", "H -0.954 1.261 1.054", "H -2.172 0.601 0.291"], "saddle 1": ["O -0.201 2.209 1.217", "In 0.252 -0.048 1.130", "O -1.726 -0.598 1.286", "O 1.284 0.057 2.915", "N 1.574 0.527 -0.550", "F -1.079 -0.041 -1.416", "O 0.948 -2.193 0.602", "O -1.545 2.447 -1.042", "O -0.143 -2.392 -1.798", "H -0.732 2.429 0.392", "H -2.020 -0.547 0.359", "H 1.646 -0.815 3.133", "H -0.576 -1.489 -1.717", "H 1.965 1.467 -0.451", "H 0.980 0.508 -1.387", "H -1.390 1.483 -1.277", "H 0.589 -2.848 1.222", "H 0.546 -2.411 -0.293", "H 2.350 -0.125 -0.691", "H -1.087 2.961 -1.725", "H -0.871 -3.025 -1.880", "H -0.766 2.441 1.971"], "intermediate 1": ["O 2.153 0.260 -0.400", "In 0.206 -0.526 -0.685", "O -1.852 -1.022 -0.667", "O -0.214 0.008 1.555", "N 0.879 -2.559 0.100", "F 0.466 -0.944 -2.721", "O -0.455 1.676 -1.140", "O -2.945 1.319 -0.200", "O 1.938 1.576 1.849", "H 2.397 0.811 -1.159", "H -2.104 -1.378 -1.531", "H 0.504 0.636 1.847", "H -1.051 0.490 1.654", "H 0.148 -3.010 0.656", "H 1.120 -3.202 -0.659", "H -3.677 1.504 -0.807", "H -1.390 1.762 -0.808", "H 0.072 2.316 -0.634", "H 1.707 -2.477 0.697", "H -2.663 0.368 -0.391", "H 2.612 1.269 2.474", "H 2.149 1.121 0.971"], "saddle 2": ["O -1.229 -1.137 1.179", "In -0.830 0.434 -0.104", "O -1.460 -0.886 -1.895", "O -0.237 1.636 1.764", "N 2.056 -0.770 0.362", "F -2.504 1.600 -0.315", "O 0.687 1.250 -1.246", "O 0.043 0.414 -3.685", "O 0.135 -0.488 3.354", "H -1.150 -1.983 0.713", "H 0.377 0.825 -2.832", "H -0.010 0.985 2.486", "H 0.559 2.174 1.619", "H 3.039 -0.757 0.081", "H 1.731 -1.730 0.227", "H -1.053 -0.478 -2.710", "H 1.433 0.717 -0.899", "H -0.380 1.137 -4.173", "H 2.038 -0.595 1.369", "H -2.418 -0.915 -2.045", "H -0.392 -0.905 2.614", "H -0.436 -0.527 4.136"], "the products' complex": ["O -2.325 -0.497 -1.780", "In -0.639 0.553 -1.154", "O 0.779 -1.168 -1.493", "O 0.836 1.635 -0.116", "N 1.831 -2.019 0.758", "F -0.211 1.421 -3.013", "O -1.238 -0.312 0.936", "O -2.041 2.346 -0.577", "O 0.909 0.597 2.274", "H -2.436 -0.370 -2.734", "H 1.730 -1.273 1.453", "H 0.990 1.085 1.392", "H 1.200 -1.538 -0.608", "H 2.825 -2.248 0.699", "H 1.359 -2.844 1.135", "H -1.636 2.950 0.067", "H -0.522 -0.080 1.588", "H -1.294 -1.281 0.932", "H -2.881 2.067 -0.176", "H 1.667 1.613 -0.612", "H 0.334 -1.918 -1.918", "H 0.766 1.279 2.946"]}, "run_times": ["search by a learned potential (OrbMol-v2) plus a model of solvation, 8 runs (11 to 22 atoms): 42 to 1,199 s each on 16 vCPUs (AMD EPYC, Intel Xeon).", "convergence of saddles, with the descents to their ends, by B3LYP-D4 in C-PCM water, in PySCF, 2 runs (22 atoms): 394 to 447 s each on 8 vCPUs (AMD EPYC).", "relaxation of the lowest candidates by B3LYP-D4 in C-PCM water, in PySCF, 4 runs (22 atoms): 102 to 307 s each on 8 vCPUs (AMD EPYC).", "vibrations by B3LYP-D4 in C-PCM water, in PySCF, 6 runs (22 atoms): 377 to 664 s each on 16 vCPUs (AMD EPYC).", "def2-TZVPD single points in PySCF, in four functionals in SMD water, and in ωB97M-V also in C-PCM and a vacuum, 12 runs (2 to 22 atoms): 11 to 721 s each on 4 vCPUs (AMD EPYC, Intel Xeon).", "relaxation of the lowest candidates by B3LYP-D4 in C-PCM water, in PySCF, 10 runs (2 to 11 atoms): 12 to 146 s each on 4 vCPUs (AMD EPYC, Intel Xeon).", "vibrations by B3LYP-D4 in C-PCM water, in PySCF, 6 runs (2 to 11 atoms): 7 to 174 s each on 4 vCPUs (AMD EPYC, Intel Xeon).", "search by a learned potential (OrbMol-v2) plus a model of solvation, 3 runs (2 to 9 atoms): 11 to 129 s each on 4 vCPUs (AMD EPYC)."]}